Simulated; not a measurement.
{"formula": "CaHfPd2", "space_group": "P4/mmm", "property": "orbital make-up of the electronic states", "method": {"name": "r²SCAN, with Löwdin's projections of the states", "program": "our DFT code", "known_error": "In our tests on 61 crystals, our DFT code and VASP agreed within 0.05 eV on a centre and 1 point on a share nine times in ten, but another choice of orbitals often changes a share by 10 to 60% of itself, and typically moves a centre by 0.1 eV, or by 0.3 for an early metal's d and 0.7 for a metal's p."}, "notes": ["Our DFT code projects the states on free atoms' orbitals, made orthogonal by Löwdin's method, and our own script averages over energy, so counts and shares are approximate.", "A shell's centre is the mean energy of the middle 80% of its filled states, over all its element's atoms, and its marks are the means around their 10% and 90% points. Its count includes its share of the bonds, so a formally empty shell has one too.", "Energies are from the Fermi level, and states are counted down to −12 eV, or −17 for Hf 5d. A shell may have gaps between its marks, so its centre is a mean and needn't be a level. Weight in a distant band can pull a mark far out, and the centre too.", "Densities of states are of both spins, and are converged to about 5%, except beside narrow peaks and in dips. Those at the Fermi level are averaged over about 0.1 eV, so beside a steep edge they take in its tail.", "The rest of the states lies in shells that aren't named, such as most elements' outer s, or in no orbital, as between the atoms. Most metals' empty p shells aren't projected on, so their neighbours' counts and shares take in part of that weight.", "The empty d shell of Ca is projected on for the shares, and not for the counts.", "The d shell of Ca is wide enough to take in part of the neighbours' states, so its weight at the Fermi level can be too high.", "These states are calculated without spin–orbit coupling, which would split Hf 5d."], "values": {"filled_shells": {"Hf 5d": {"electrons_per_atom": 2.9, "centre_eV": -2.84, "lower_mark_eV": -4.8, "upper_mark_eV": -0.3}, "Pd 4d": {"electrons_per_atom": 9.3, "centre_eV": -3.59, "lower_mark_eV": -4.7, "upper_mark_eV": -2.4}}, "states_at_the_fermi_level_per_eV_per_atom": 0.57, "mean_states_per_eV_per_atom_in_ranges_from_the_fermi_level": {"−1.5 to 0 eV": 0.47, "−0.3 to 0 eV": 0.6, "0 to 0.3 eV": 0.53, "0 to 1.5 eV": 0.69}, "shares_at_the_fermi_level_percent": {"Hf 5d": 39, "Ca 3d": 20, "Pd 4d": 14, "the rest": 27}, "states_at_the_fermi_level_per_eV_per_atom_of_its_element": {"Ca 3d": 0.45, "Hf 5d": 0.89, "Pd 4d": 0.16}}, "structure": {"cell": {"a": 3.358, "c": 7.178}, "sites": [["Ca", "1a", 0, 0, 0], ["Hf", "1b", 0, 0, 0.5], ["Pd", "2h", 0.5, 0.5, 0.2966]], "relaxed_in": "r²SCAN", "starting_structure": "a calculated one from the Open Quantum Materials Database"}, "ground_state": {"method": "r²SCAN", "program": "our DFT code", "energy_above_hull_meV_per_atom": 0, "magnetic_order": "none"}, "notes_on_the_results": {"notes": ["Within 1.5 eV of the Fermi level the density of states, per eV and atom and averaged over about 0.1 eV, is highest (0.97) at +1.15 eV. Within 1.5 eV of the Fermi level it is lowest (0.37) at −0.90 eV."]}, "run_times": {"this_property": ["Our DFT code, r²SCAN single point with density of states, 2 runs (4 atoms, 605 k-points, 3,600-point k-mesh for the density of states): 24 s each on 4 vCPUs (AMD EPYC).", "Of these, the runs added for the analysis of the shells (methods run: r²SCAN) used 96 vCPU-seconds.", "Of these, the runs added for the analysis of the Fermi level (methods run: r²SCAN) used 96 vCPU-seconds.", "A calculation may also rest on runs that weren't added for it."]}}